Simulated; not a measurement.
{"formula": "BaYPdS3", "space_group": "Cmcm", "property": "plasma frequency and Fermi velocity", "method": {"name": "r²SCAN", "program": "The DFT code and BoltzTraP2 26.3.1", "known_error": "In our tests on 28 metals, its plasma frequencies missed the measured ones by 13% in the median and were mostly too high, most of all in the magnets Fe and FeSn, at 1.7 and 2.6 times the measured."}, "notes": ["BoltzTraP2 interpolated the bands from 144 irreducible k-points. The sums over the Fermi surface are at 300 K, without spin–orbit coupling. The plasma frequency is Drude's, unscreened. All electrons are taken to have one mean free path λ, which isn't calculated. Correlations that make electrons heavier are left out."], "values": {"plasma_frequency_eV": 1.87, "rms_fermi_velocity_1e5_m_per_s": 2.35, "resistivity_times_mean_free_path_1e-16_ohm_m2": 34.6, "lowest_plasma_frequency_eV": 1.14, "highest_plasma_frequency_eV": 2.74, "resistivity_times_mean_free_path_along_best_axis_1e-16_ohm_m2": 17.2, "resistivity_times_mean_free_path_along_worst_axis_1e-16_ohm_m2": 78.4}, "structure": {"cell": {"a": 3.982, "b": 13.835, "c": 10.255}, "sites": [["Ba", "4c", 0, 0.2518, 0.25], ["Y", "4a", 0, 0, 0], ["Pd", "4c", 0, 0.5226, 0.25], ["S", "4c", 0, 0.9269, 0.25], ["S", "8f", 0, 0.366, 0.559]], "relaxed_in": "r²SCAN", "starting_structure": "a calculated one from the Open Quantum Materials Database"}, "ground_state": {"method": "r²SCAN", "program": "dft", "energy_above_hull_meV_per_atom": 90, "magnetic_order": "none"}, "notes_on_the_results": {"notes": ["The plasma frequency is 2.74 eV along a, 1.32 along c and 1.14 along b, with a root mean square of 1.87. On their own k-mesh, these sums have 0.57 states per eV and atom at the Fermi level.", "The resistivity times λ is 17.2 × 10⁻¹⁶ Ω m² along a, 63.9 along c and 78.4 along b, with a harmonic mean of 34.6."]}, "run_times": {"this_property": ["r²SCAN single point with band energies, 3 runs (12 atoms, 160 k-points): from 11 s (bands at 66 k-points) to 17 s (bands at 320 k-points) on 16 vCPUs (AMD EPYC), summing to 44 s.", "BoltzTraP2, band interpolation and Boltzmann transport, 2 runs (12 atoms, 6 bands): 2 s (66 irreducible k-points) and 2 s (144 irreducible k-points) on 4 vCPUs (AMD EPYC).", "Together these used 12 vCPU-minutes."]}}